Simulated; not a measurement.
{"formula": "BiSeI", "space_group": "Pnma", "property": "band gap under pressure", "method": {"name": "r²SCAN+rVV10, from cells of slightly less and more volume with the shape and atoms relaxed, at 0 K", "program": "dft", "known_error": "In our tests of r²SCAN on nine mostly stiff crystals without moments, the gap's dE/d ln V was on average 1.0 eV from the measured one and its dE/dP 7 meV per GPa, though a soft crystal's error per GPa can be many times that."}, "notes": ["Its molecules, chains or layers are only weakly bound to one another, so the modulus, and any slope per GPa, is rough.", "The slopes leave out spin–orbit coupling, which can change them.", "The remaining notes are on the crystal's structure and ground state.", "Without spin–orbit coupling, the gap in r²SCAN+rVV10 of a compound of Pb, Bi or Po can be far wider than the real one, as it is in PbTe and Bi₂Te₃.", "With spin–orbit coupling a gap in r²SCAN+rVV10 is usually too narrow, so it needn't be nearer the real one than the gap without."], "caution": "Some of these results are doubtful; see the notes after them.", "values": {"gap_slope_with_pressure_meV_per_GPa": -29.3, "gap_slope_with_log_volume_eV": 0.58, "least_direct_gap_slope_with_log_volume_eV": 0.5, "hydrostatic_bulk_modulus_GPa": 19.9}, "structure": {"cell": {"a": 8.795, "b": 4.226, "c": 10.663}, "sites": [["Bi", "4c", 0.1256, 0.25, 0.1285], ["Se", "4c", 0.3313, 0.25, 0.4511], ["I", "4c", 0.0152, 0.25, 0.6735]], "relaxed_in": "r²SCAN+rVV10", "starting_structure": "a measured one from the Crystallography Open Database"}, "ground_state": {"method": "r²SCAN+rVV10", "program": "dft", "energy_above_hull_meV_per_atom": 0, "band_gap_eV": 1.81, "band_gap_with_spin_orbit_eV": 1.1, "magnetic_order": "none"}, "notes_on_the_results": {"notes": ["With 2% less and more volume (steps of 0.02 in ln V), and the shape and atoms relaxed, the pressure changes by +0.43 and −0.36 GPa, which is a bulk modulus of 19.9 GPa. Each 1% of volume changes a by 0.36%, b by 0.15% and c by 0.49%.", "The r²SCAN+rVV10 gap changes by −11 meV when squeezed and by +12 meV when stretched, so dE/d ln V is 0.58 eV and dE/dP is −29.3 meV per GPa.", "The least direct gap changes by −10 meV when squeezed and by +10 meV when stretched, so its dE/d ln V is 0.50 eV and its dE/dP is −25.4 meV per GPa.", "A slope of under 1 eV in the volume is within the method's error, so even its sign is unsure."]}, "run_times": {"this_property": ["r²SCAN+rVV10 relaxation in a fixed cell, 8 runs (12 atoms, 108 k-points): from 10 s (1 step) to 32 s (5 steps) on 16 vCPUs (AMD EPYC), summing to 2.5 min.", "r²SCAN+rVV10 single point with band energies, 3 runs (12 atoms, 36 k-points, bands at 43 k-points): 10 to 11 s each on 16 vCPUs (AMD EPYC), summing to 31 s.", "Together these used 49 vCPU-minutes."]}}